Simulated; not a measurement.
{"formula": "PbBiO2Cl", "space_group": "Cmcm", "property": "relaxed structure and ground state", "method": {"name": "BEEF-vdW", "program": "VASP 6.6.1", "in_general": "The crystal is relaxed with density functional theory in VASP, a plane-wave PAW code, using BEEF-vdW, a nonlocal van der Waals functional that was trained on molecules, solids and surfaces, with spin. DFT starts from a learned potential's guess (PET-MAD or PET-OMat) where that lies near the starting structure, and from the starting structure too where the guess goes far. A few collinear magnetic orders are tried wherever a moment survives, and the relaxation keeps the starting symmetry unless such an order lowers it. All this is at 0 K, for perfectly ordered crystals, without zero-point energy, spin–orbit coupling or a Hubbard U. VASP gives the energies, forces and stresses, and our own optimiser moves the atoms and the cell, with the stress corrected for the finite cutoff.", "caveats": ["Spin–orbit coupling, which is left out, may narrow this gap. In our tests on 266 insulators with bismuth, pooled over methods from PBE and r²SCAN to hybrids and G₀W₀, it took 0.45 eV off the gap in the median, and up to 1.7."]}, "structure": {"cell": {"a": 5.753, "b": 12.824, "c": 5.69}, "sites": [["Pb", "4c", 0, 0.1061, 0.25], ["Bi", "4c", 0, 0.4136, 0.25], ["O", "8e", 0.2635, 0, 0], ["Cl", "4c", 0, 0.7551, 0.25]], "relaxed_in": "BEEF-vdW", "starting_structure": "a measured one from the Crystallography Open Database", "before_relaxation": {"space_group": "Cmcm", "cell": {"a": 5.627, "b": 12.425, "c": 5.575}, "sites": [["Pb", "4c", 0, 0.115, 0.25], ["Bi", "4c", 0, 0.41, 0.25], ["O", "8e", 0.25, 0, 0], ["Cl", "4c", 0, 0.75, 0.25]]}}, "values": {"volume_Å3_per_atom": 20.99, "density_g_per_cm3": 7.65, "formation_energy_eV_per_atom": -1.347, "band_gap_eV": 2.26, "least_direct_gap_eV": 2.27, "magnetic_order": "none"}, "measured": ["Measured at an unlisted temperature: a = 5.627 Å, b = 12.425 Å and c = 5.575 Å (Arkiv for Mineralogi och Geologi 2, 565, 1960; COD 9012425). The relaxed volume is 7.7% larger. In the measured cell, the relaxed fractional coordinates put every atom within 0.12 Å of its measured place."], "notes_on_the_results": {"notes": ["Relaxed PbBiO₂Cl: space group Cmcm, 10 atoms in the primitive cell, 20.99 Å³ per atom, 7.65 g/cm³", "Neighbours: Pb has 4 O at 2.48 Å and 4 Cl (2 at 3.36 and 2 at 3.45 Å). Bi has 4 O at 2.26 Å [BiO₄, all to one side, with angles of 74, 78 and 121°]. O has 2 Bi at 2.26 Å and 2 Pb at 2.48 Å. Cl has 4 Pb (2 at 3.36 and 2 at 3.45 Å). The shortest Bi–Bi distance is 3.61 Å, Pb–Bi 3.79 Å and Pb–Pb 3.94 Å.", "Formation energy: −1.347 eV per atom, from fcc Pb (space group Fm-3m), rhombohedral Bi (space group R-3m), O₂ molecules and Cl₂ molecules.", "Magnetism: no moments survive from a start with parallel spins.", "Band gap (BEEF-vdW): 2.26 eV, indirect, from a point near k = (0.4, 1, 0.4) to Γ. The least direct gap is 2.27 eV, at Γ. Spin–orbit coupling, which is left out, may narrow this gap. In our tests on 266 insulators with bismuth, pooled over methods from PBE and r²SCAN to hybrids and G₀W₀, it took 0.45 eV off the gap in the median, and up to 1.7. Here k is in the reciprocal axes of the conventional cell."]}, "run_times": {"this_calculation": ["VASP, BEEF-vdW single point (10 atoms, 36 k-points, spin-polarised, light settings): 89 s on 16 vCPUs (AMD EPYC).", "The learned potential PET-OMat, finite-difference Hessian to precondition DFT's relaxation, 2 runs (10 atoms): 9 to 12 s each on 4 vCPUs (AMD EPYC).", "VASP, BEEF-vdW relaxation, 2 runs (10 atoms): 3.4 min (36 k-points, 4 steps) and 3.7 min (120 k-points, 3 steps) on 16 vCPUs (Intel Xeon).", "VASP, BEEF-vdW single point with band energies (10 atoms, 48 k-points, bands at 97 k-points): 2.2 min on 16 vCPUs (Intel Xeon).", "Together these used 2.9 vCPU-hours."]}}